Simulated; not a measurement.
{"formula": "Sr2Rh6P5", "space_group": "I4/mmm", "property": "plasma frequency and Fermi velocity", "method": {"name": "r²SCAN", "program": "The DFT code and BoltzTraP2 26.3.1", "known_error": "In our tests on 28 metals, its plasma frequencies missed the measured ones by 13% in the median and were mostly too high, most of all in the magnets Fe and FeSn, at 1.7 and 2.6 times the measured."}, "notes": ["BoltzTraP2 interpolated the bands from 245 irreducible k-points. The sums over the Fermi surface are at 300 K, without spin–orbit coupling. The plasma frequency is Drude's, unscreened. All electrons are taken to have one mean free path λ, which isn't calculated. Correlations that make electrons heavier are left out."], "structure": {"cell": {"a": 3.92, "c": 29.413}, "sites": [["Sr", "4e", 0, 0, 0.1466], ["Rh", "4d", 0, 0.5, 0.25], ["Rh", "8g", 0, 0.5, 0.048], ["P", "2a", 0, 0, 0], ["P", "4e", 0, 0, 0.2936], ["P", "4e", 0, 0, 0.4098]], "relaxed_in": "r²SCAN", "starting_structure": "a calculated one, made by putting other elements into a structure from the Materials Project or the Crystallography Open Database and relaxing it with the learned potential PET-OMat"}, "values": {"plasma_frequency_eV": 3.61, "rms_fermi_velocity_1e5_m_per_s": 4.73, "resistivity_times_mean_free_path_1e-16_ohm_m2": 18.7, "lowest_plasma_frequency_eV": 2.6, "highest_plasma_frequency_eV": 4.02, "resistivity_times_mean_free_path_along_best_axis_1e-16_ohm_m2": 15.4, "resistivity_times_mean_free_path_along_worst_axis_1e-16_ohm_m2": 33.0}, "ground_state": {"method": "r²SCAN", "program": "dft", "energy_above_hull_meV_per_atom": 33, "magnetic_order": "none"}, "notes_on_the_results": {"notes": ["The plasma frequency is 4.02 eV in the ab plane and 2.60 along c, with a root mean square of 3.61. On their own k-mesh, these sums have 0.39 states per eV and atom at the Fermi level.", "The resistivity times λ is 15.4 × 10⁻¹⁶ Ω m² in the ab plane and 33.0 along c, with a harmonic mean of 18.7."]}, "run_times": {"this_property": ["r²SCAN single point with band energies (13 atoms, 200 k-points, bands at 45 k-points): 20 s on 4 vCPUs (AMD EPYC).", "r²SCAN single point with band energies, 4 runs (13 atoms, 200 k-points): from 11 s (bands at 119 k-points) to 27 s (bands at 320 k-points) on 16 vCPUs (AMD EPYC), summing to 78 s.", "BoltzTraP2, band interpolation and Boltzmann transport, 3 runs (13 atoms, 8 bands): from 3 s (45 irreducible k-points) to 6 s (245 irreducible k-points) on 4 vCPUs (AMD EPYC), summing to 12 s.", "Together these used 23 vCPU-minutes."]}}